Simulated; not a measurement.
{"formula": "LiPb2NiO6", "space_group": "P1", "property": "band gap", "method": {"name": "HSE06, without phonons or spin–orbit coupling, but for the values that name the coupling", "program": "dft", "known_error": "In our tests on 44 magnetic insulators of 3d metals, HSE06 missed the measured gap, mostly an edge of absorption, by 0.7 eV on average, and was usually too wide."}, "notes": ["HSE06 can hold up moments and open a false gap in a compound that is really a metal, as many with one d electron or a mixed valence are.", "That is with the moments along c, and is only an estimate, since a magnet's band edges may be other states in the two methods.", "The remaining notes are on the crystal's structure and ground state.", "r²SCAN+U can choose the wrong magnetic order, or give one to a crystal that really has none."], "caution": "The crystal's structure or ground state is in some doubt; see the notes after the results.", "structure": {"cell": {"a": 5.284, "b": 5.295, "c": 5.582, "alpha": 63.6, "beta": 61.76, "gamma": 61.33}, "sites": [["Li", "1a", 0, 0, 0], ["Pb", "1a", 0.2639, 0.2704, 0.1886], ["Pb", "1a", 0.7755, 0.783, 0.6661], ["Ni", "1a", 0.4717, 0.478, 0.5661], ["O", "1a", 0.1153, 0.3748, 0.8187], ["O", "1a", 0.1992, 0.8528, 0.3389], ["O", "1a", 0.367, 0.6818, 0.8258], ["O", "1a", 0.583, 0.2238, 0.353], ["O", "1a", 0.6856, 0.1033, 0.8473], ["O", "1a", 0.8279, 0.5876, 0.3546]], "relaxed_in": "r²SCAN+U (U = 2.4 eV on Ni)", "starting_structure": "a calculated one from the Alexandria database"}, "values": {"band_gap_eV": 1.37, "gap_type": "direct", "valence_top_at": "Γ", "conduction_bottom_at": "Γ", "least_direct_gap_eV": 1.37, "band_gap_with_spin_orbit_eV": 1.39, "sizes_of_the_largest_moments_within_atomic_spheres_μB": {"Ni": 0.88}}, "ground_state": {"method": "r²SCAN+U", "program": "dft", "energy_above_hull_meV_per_atom": 33, "band_gap_eV": 0.48, "band_gap_with_spin_orbit_eV": 0.5, "magnetic_order": "ferromagnetic", "kind_of_order_is_decided_in_this_method": false}, "notes_on_the_results": {"notes": ["Both edges belong to the majority spin.", "The gap with spin–orbit coupling is HSE06's, plus the 0.02 eV that the coupling adds to the gap in r²SCAN+U on this structure.", "The coupling changes the ground state's gap by at most a third, and on average narrows its direct gaps by under a third of the least one, so the bands are taken not to be inverted by it.", "The remaining notes are on the crystal's structure and ground state.", "The magnetic order is undecided, since the lowest states are too close to rank with confidence.", "The gap depends on the order: in r²SCAN+U and on the same k-points, another state, with opposed spins and no net moment, has a gap that is 0.08 eV wider."]}, "run_times": {"this_property": ["HSE06 single point (10 atoms, 4×4×4 k-mesh, spin-polarised): 28 s on 16 vCPUs (Intel Xeon)."]}}